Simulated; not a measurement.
{"formula": "AgBO2", "space_group": "Cc", "property": "point defect", "of": {"defect": "Be on B's site"}, "method": {"name": "r²SCAN supercell at one k-point, searched from several starting structures in PBEsol, corrected for its size, and set against HSE06's band edges", "program": "VASP 6.6.1, with our DFT code for the band edges and the permittivity, and pydefect 0.10.1 for the correction", "known_error": "Twenty-four acceptors' levels were 0.26 eV from measured ones on average, and mostly too deep; formation energies were 0.5 eV off for Schottky and Frenkel pairs, nearly all in halides, and a like calculation of neutral oxygen vacancies was 0.8 eV off."}, "notes": ["Charges from +1 to −1 were calculated, in a supercell of 72 atoms whose images lie 10.4 Å apart. There, at one mean-value k-point, away from Γ, VASP relaxed seven defect structures with PBEsol, and then, with r²SCAN, the best at each charge that the defect held. A relaxation stops, often at its first step in the second functional, once it is predicted to gain under 4 meV more in the first or 8 meV in the second, and that gain is counted. One that runs out of steps may have up to 50 meV left. The size correction (after Kumagai and Oba) uses a static permittivity of 4.4 to 7.5 by axis.", "The remaining notes are on the crystal's structure and ground state.", "r²SCAN puts Cu's and Ag's filled d levels too high, so such a compound's gap is typically 0.8 to 1.5 eV too narrow, and can close."], "caution": "Some of these results are doubtful; see the notes after them.", "values": {"host_band_gap_eV": 2.77, "stable_charges": [0, -1], "further_charges_may_be_stable": true, "transition_levels": [{"charges": "0/-1", "above_valence_band_eV": null, "below_conduction_band_eV": null}], "formation_energy_with_fermi_level_at_valence_band_top_eV": {"0": null, "-1": 1.43}, "formation_energy_with_fermi_level_in_mid_gap_eV": 0.05, "growth_for_these_energies": {"chemical_potentials_from_elements_at_0_K_eV": {"Be": -5.61, "B": -5.99}, "in_equilibrium_with": ["the phases into which the crystal would decompose, in its place", "solid Ag₃B₅O₉ from the Materials Project", "solid Ag₃BO₃ from the Materials Project", "solid Ag₃O from the Materials Project", "solid BeO from the Materials Project"]}}, "structure": {"cell": {"a": 4.263, "b": 12.31, "c": 4.413, "beta": 99.51}, "sites": [["Ag", "4a", 0, 0.2405, 0], ["B", "4a", 0.1445, 0.0493, 0.6115], ["O", "4a", 0.0832, 0.0366, 0.2938], ["O", "4a", 0.2612, 0.1445, 0.7315]], "relaxed_in": "r²SCAN", "starting_structure": "a calculated one from the Open Quantum Materials Database"}, "ground_state": {"method": "r²SCAN", "program": "our DFT code", "energy_above_hull_meV_per_atom": 63, "magnetic_order": "none"}, "notes_on_the_results": {"notes": ["Aligned by the mean electrostatic potential, HSE06's valence-band top lies 0.68 eV below r²SCAN's, and its conduction-band bottom 0.42 eV above r²SCAN's, whose gap is 1.68 eV with the supercell's settings. Unless it is said below, a deep level stays put while those edges move, so its depth changes by that edge's shift.", "The level (0/−1) isn't settled: at a charge of 0, no state was found that holds its hole, but with a calculated band mass of 1.1 free-electron masses that would be bound too tightly for a hydrogen-like model. It isn't known whether the defect can turn positive.", "At a charge of −1, it has 3 O at 1.51 to 1.55 Å, where B had 3 O at 1.35 to 1.39 Å.", "By these energies the crystal can't form from O₂ at 1000 K and 1 bar (−1.10 eV for O), so, of the growths that its competing phases allow, the one that needs the least of that gas is taken, whether or not it is the best. These energies put the crystal 63 meV per atom above its competing phases of other formulas, so it is taken as level with them, which narrows the chemical potentials' range or fixes them.", "These further numbers aren't settled. With a calculated band mass of 1.1 free-electron masses, a hydrogen-like model would bind the hole at a charge of 0 by roughly 0.45 eV, though it doesn't hold for so tight an orbit.", "These numbers aren't settled, and are only for information. With the Fermi level at the valence-band top, the formation energy came out at 1.18 eV or less at a charge of 0. A bound isn't a run's energy, but that of the next charge with a weakly bound carrier added.", "With the Fermi level less than 1.34 eV below the conduction-band bottom its energy is below zero, so it would form until it had pushed the Fermi level back. No growth is in equilibrium with so unstable a crystal. Its own atoms' chemical potentials are on average 0.06 eV higher than those that are used, and one element's may be many times that, which would shift the formation energies, but not the levels.", "Only the nearest neighbours are listed, so longer bonds may be left out. HSE06 often makes so wide a gap too narrow, by a few tenths of an eV or, in the widest, by over 2 eV, so levels may lie further from one edge or both than is given, and one just inside the true gap may be missed. The edges' error also passes into the formation energies of charged states, and of those with a shallow or localised carrier.", "The remaining notes are on the crystal's structure and ground state.", "Another structure of this formula, one from the Materials Project in space group Pbcn, lies 63 meV per atom below the crystal."]}, "run_times": {"this_property": ["Our DFT code, r²SCAN single point (8 atoms, 80 k-points): 17 s on 4 vCPUs (AMD EPYC 7R43).", "Our DFT code, HSE06 single point (8 atoms, 80 k-points): 35 s on 16 vCPUs (AMD EPYC).", "Our DFT code, r²SCAN single point with band energies (8 atoms, 240 k-points, bands at 4 k-points): 17 s on 4 vCPUs (AMD EPYC).", "Our DFT code, r²SCAN DFPT Γ-point phonons, permittivity and Born charges with their ground state (8 atoms, 135 k-points, further k-points of its own for the field's response): 34 s on 16 vCPUs (AMD EPYC).", "pydefect, finite-size charge corrections, 6 runs: 2 s each on 4 vCPUs (Intel Xeon), summing to 12 s.", "Its runs, timed or not, include those on the perfect crystal, and any on an element, but not those behind its hull of competing phases."]}}